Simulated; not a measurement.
{"formula": "LaCoN", "space_group": "P4_2/mmc", "property": "magnetocrystalline anisotropy and orbital moments", "method": {"name": "r²SCAN with spin–orbit coupling, in the projected form, by second variation, summed by tetrahedra, without the spins' canting", "program": "dft", "known_error": "On 20 ferromagnetic metals in our tests, given their measured structures and orders, it had the measured easy direction for 16 and the anisotropy constant within a factor of two for 10, but another order can reverse its sign. r²SCAN has no unique form for spins that can tilt. On 60 random magnets with small cells, in the DFT code but with smearing, older PAW data and coarser k-meshes, the spin–orbit part in its multicollinear form, which we trust less, differed from the projected form's by a median of 21%, and had the other sign for 6."}, "notes": ["The anisotropy is for 0 K, and includes the dipolar energy. We haven't tested the orbital moments against measurements.", "The remaining notes are on the crystal's structure and ground state.", "r²SCAN can give a metal moments that are too large, or that the real one lacks, and can choose the wrong order.", "r²SCAN puts the magnetic metals Cr, Fe and Co too low in energy beside many of their compounds, so this crystal's energy above the hull may be too high."], "caution": "The crystal's structure or ground state is in some doubt; see the notes after the results.", "values": {"anisotropy_constant_MJ_per_m3": -0.53, "anisotropy_energy_meV_per_magnetic_atom": -0.17, "easy_plane_at_right_angles_to": "c", "direction_is_clear_of_the_k_point_error": true, "orbital_moments_μB": {"spins along c": {"La": -0.017, "Co": 0.063, "N": 0.003}, "spins along a": {"La": -0.011, "Co": 0.068, "N": 0.0}}}, "structure": {"cell": {"a": 3.656, "c": 7.468}, "sites": [["La", "2e", 0, 0, 0.25], ["Co", "2b", 0.5, 0.5, 0], ["N", "2c", 0, 0.5, 0]], "relaxed_in": "r²SCAN", "starting_structure": "a calculated one from the Alexandria database"}, "ground_state": {"method": "r²SCAN", "program": "dft", "energy_above_hull_meV_per_atom": 172, "magnetic_order": "antiferromagnetic"}, "notes_on_the_results": {"notes": ["In the calculated order, spins are parallel out to 3.66 Å, and opposed in half of the Co–Co pairs at 3.73 Å and in none at 5.17 Å. The real crystal's pattern can be another.", "Spin–orbit coupling is added to the collinear state by second variation. In r²SCAN the spin moments within atomic spheres are La ±0.09 and 0.00; Co ±1.42; N ±0.14 μB.", "The spins lie in the plane at right angles to c. Along c they cost 0.166 meV per magnetic atom more, so K = −0.53 MJ/m³, to within about 0.02 from the k-points and how they are summed.", "In meV per magnetic atom, the energy along a less that along c is made of −0.136 from spin–orbit coupling in second variation with smearing, −0.011 from removing the smearing and −0.019 from the dipolar fields between the atoms (without a sample's shape). Half the change in each element's spin–orbit energy is La −0.011, Co −0.124, N +0.008. That splits what two elements cause together equally between them, and would add up to the first part if second order were exact.", "Orbital moments are means over a site's atoms, projected on orthogonalised (Löwdin) atomic orbitals, in second variation, and positive where parallel to the atom's spin.", "The dipolar part is summed over the spin density of the run without spin–orbit coupling. It leaves out each atom's field on itself, taking an atom to be all the points that lie nearest to it.", "In its projected form, r²SCAN sees the spin density only along the direction that is being tested, so a tilt of the spins away from that direction has no exchange field. Symmetry lets the spins cant when they lie along some of these directions. The projected form leaves out the energy of that canting, which can exceed the whole anisotropy, and reverse its sign.", "The finest k-mesh has 1,600 points. The directions' energies are summed on it by tetrahedra, which have no smearing but converge more slowly with the k-mesh. The density, the spin and orbital moments and the elements' shares have a Gaussian smearing of 0.1 eV. The PAW data and the cutoff, of 561 eV, are the defaults of the DFT code.", "The remaining notes are on the crystal's structure and ground state.", "In its magnetic order, a distortion shifts atoms by up to 0.02 Å, which is averaged out in the structure that is given."]}, "run_times": {"this_property": ["r²SCAN single point (12 atoms, 200 k-points, spin-polarised): 47 s on 4 vCPUs (Intel Xeon).", "NumPy and SciPy, dipolar sum over the spin density: 5 s on 4 vCPUs (Intel Xeon).", "r²SCAN single point with force-theorem magnetic anisotropy, continued from the converged state (12 atoms, 200 k-points, 1,600-point k-mesh for the non-self-consistent bands, spin-polarised): 6.8 min on 4 vCPUs (Intel Xeon).", "Together these used 31 vCPU-minutes."]}}